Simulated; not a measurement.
{"formula": "In2(CN2)3", "space_group": "R-3c", "property": "point defect", "of": {"defect": "Cr on In's site"}, "method": {"name": "r²SCAN supercell at one k-point, searched from several starting structures in PBEsol, relaxed in VASP, given its energies by single points in our DFT code, corrected for its size, and set against HSE06's band edges", "program": "VASP 6.6.1 for the supercells' structures, with our DFT code for their energies, our DFT code for the band edges and the permittivity, and pydefect 0.10.1 for the correction", "known_error": "Twenty-nine levels of Ti to Cu, nearly all in tetrahedral semiconductors, were 0.2 eV from measured ones on average, but both in gaps of over 3.5 eV were 0.8 too high; formation energies were 0.5 eV off for Schottky and Frenkel pairs, nearly all in halides, and a like calculation of neutral oxygen vacancies was 0.8 eV off. All those tests but the oxygen vacancies' had VASP's energies for the supercells, and not our DFT code's. The cells weren't relaxed again in our DFT code, which would usually change the energies only slightly. A capture's relaxation and emission peak are more sensitive to that."}, "notes": ["Charges from +3 to −1 were calculated, in a supercell of 66 atoms whose images lie 10.3 Å apart. There, at one mean-value k-point, away from Γ, VASP relaxed 24 defect structures with PBEsol, and then, with r²SCAN, the best at each charge that the defect held. A relaxation stops, often at its first step in the second functional, once it is predicted to gain under 4 meV more in the first or 8 meV in the second, and that gain is counted. One that runs out of steps may have up to 50 meV left. The size correction (after Kumagai and Oba) uses a static permittivity of 6.3 to 14.2 by axis.", "The remaining notes are on the crystal's structure and ground state.", "The gap in r²SCAN is typically 20 to 30% too narrow, by our tests."], "caution": "Some of these results are doubtful; see the notes after them.", "values": {"host_band_gap_eV": 3.37, "stable_charges": [1, 0], "further_charges_may_be_stable": true, "transition_levels": [{"charges": "+1/0", "above_valence_band_eV": 0.6, "below_conduction_band_eV": 2.76}], "formation_energy_with_fermi_level_at_valence_band_top_eV": {"+1": -0.03, "0": 0.57}, "formation_energy_with_fermi_level_in_mid_gap_eV": 0.57, "growth_for_these_energies": {"chemical_potentials_from_elements_at_0_K_eV": {"Cr": -1.7, "In": -0.18}, "in_equilibrium_with": ["elemental C", "solid InN from the Materials Project", "solid CrN from the Materials Project"]}, "unpaired_electrons": {"+1": 2, "0": 3}, "capture_of_a_carrier": {"charge_before": 1, "captures": "electron", "zero_phonon_line_eV": 2.76, "relaxation_energy_eV": 0.51, "mean_phonon_energy_meV": 90, "huang_rhys_factor": null, "classical_barrier_to_nonradiative_capture_eV": null, "emission_peak_if_radiative_eV": 2.25, "emission_width_at_300_K_eV": 0.52}}, "structure": {"cell": {"a": 6.094, "c": 28.914}, "sites": [["In", "12c", 0, 0, 0.1638], ["C", "18e", 0.303, 0, 0.25], ["N", "36f", 0.0047, 0.3987, 0.9574]], "relaxed_in": "r²SCAN", "starting_structure": "a calculated one from the Alexandria database"}, "ground_state": {"method": "r²SCAN", "program": "our DFT code", "energy_above_hull_meV_per_atom": 0, "magnetic_order": "none"}, "notes_on_the_results": {"notes": ["Aligned by the mean electrostatic potential, HSE06's valence-band top lies 0.48 eV below r²SCAN's, and its conduction-band bottom 0.25 eV above r²SCAN's, whose gap is 2.64 eV with the supercell's settings. Unless it is said below, a deep level stays put while those edges move, so its depth changes by that edge's shift.", "The formation energies and levels are from single points in our DFT code with r²SCAN, at the same k-point, on the structures that VASP relaxed: the perfect cell's and the defect's at charges of +3, +2, +1, 0 and −1. The elements' energies are our DFT code's too, as the chemical potentials are. The structures, the spins, the orbitals that decide which states count and the relaxation that follows a capture are VASP's. So are r²SCAN's own gap and band edges above.", "At a charge of +2, with one unpaired electron and 58% of the atoms' spin on one Cr, it has 6 N at 1.99 to 2.06 Å, where In had 6 N at 2.21 to 2.27 Å. At a charge of +1, with two unpaired electrons and 76% of the atoms' spin on one Cr, it has 6 N at 1.97 to 2.10 Å, where In had 6 N at 2.21 to 2.27 Å. At a charge of 0, with three unpaired electrons and 92% of the atoms' spin on one Cr, it has 6 N at 2.06 to 2.11 Å, where In had 6 N at 2.21 to 2.27 Å.", "By these energies the crystal can't form from N₂ at 1000 K and 1 bar (−1.03 eV for N), so the growth that needs the least of that gas is taken, whether or not it is the best.", "At a charge of +1 the defect can capture an electron from the conduction-band bottom, which frees 2.76 eV. The atoms then move, by 1.4 amu^½ Å in mass-weighted distance, and give 0.51 eV to phonons, so the emission peaks at 2.25 eV. Of that relaxation, 0.25 eV is the correction for the cell's size, mostly for the ions' polarisation beyond it. The motion and its forces are only those within the cell. By the forces that set off that motion, the phonons' mean energy is 90 meV. That makes the band 0.51 eV wide at half its height in the cold, and 0.52 eV at 300 K. The classical barrier to capture and the Huang–Rhys factor are too sensitive to the small forces that were left on the initial structure to be given. Any error in HSE06's gap passes into these energies. Stiff modes rule the phonons' mean energy, so a Huang–Rhys factor made from it would be a lower bound. This isn't the light of a transition within Cr's own d or f shells, which wasn't calculated. In our tests in GaN, this method's emission peaks were 0.15 to 0.9 eV too low.", "Where Cr has a partly filled d or f shell, its levels are less sure, since r²SCAN misplaces such a shell. At a charge of +3 a state with two unpaired electrons lay lowest in PBEsol, but had some of its charge in a band. So the one that was kept, with no unpaired electrons, may be an excited state, and that charge more stable than it seems.", "At a charge of +2, but for the move of the valence-band top to HSE06's, holes are bound hardly more deeply than in the perfect crystal, if at all, and may lie on the host. So that charge isn't counted. Whether a charge more positive than +1 is stable isn't known, since that turns on an energy that this method can't give.", "These numbers aren't settled, and are only for information. With the Fermi level at the valence-band top, the formation energy came out at 0.99 eV at a charge of +3 and −0.07 eV at +2. Counted from the valence-band top, the runs put the level (+2/+1) at 0.04 eV.", "With the Fermi level at the valence-band top, the formation energy is 6.28 eV at a charge of −1. By these runs that charge is never stable, and in a larger cell the defect may not keep it.", "With the Fermi level less than 0.03 eV above the valence-band top its energy is below zero, so it would form until it had pushed the Fermi level back.", "Only the nearest neighbours are listed, so longer bonds may be left out. HSE06 often makes so wide a gap too narrow, by a few tenths of an eV or, in the widest, by over 2 eV, so levels may lie further from one edge or both than is given, and one just inside the true gap may be missed. The edges' error also passes into the formation energies of charged states, and of those with a shallow or localised carrier."]}, "run_times": {"this_property": ["Our DFT code, r²SCAN single point (22 atoms, 32 k-points): 6 s on 4 vCPUs (Intel Xeon Platinum 8375C).", "Our DFT code, HSE06 single point with band energies (22 atoms, 32 k-points, bands at 1 k-point): 28 s on 16 vCPUs (AMD EPYC).", "Our DFT code, r²SCAN single point with band energies (22 atoms, 64 k-points, bands at 4 k-points): 2 s on one H100 GPU.", "Our DFT code, r²SCAN DFPT Γ-point phonons, permittivity and Born charges with their ground state (22 atoms, 49 k-points, further k-points of its own for the field's response): 2.1 min on 4 vCPUs (AMD EPYC).", "pydefect, finite-size charge corrections, 27 runs: 2 to 4 s each on 4 vCPUs, summing to 67 s.", "Our DFT code, r²SCAN single point, 6 runs (66 atoms, 1 k-point): from 18 s to 48 s (spin-polarised, charged cell) on 4 vCPUs (Intel Xeon), summing to 3.5 min.", "Its runs, timed or not, include those on the perfect crystal, and any on an element, but not those behind its hull of competing phases."]}}